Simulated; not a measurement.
{"formula": "SrPtGe3", "space_group": "I4mm", "property": "phonon spectrum", "method": {"name": "harmonic phonons by finite displacements in r²SCAN", "program": "The DFT code for the forces and phonopy 4.13 for the interpolation, with our own scripts for the force constants and sums", "known_error": "In our tests on crystals that r²SCAN makes metals without moments, the entropy at 298 K was typically 2% from the measured one and at worst 13% too low (13 crystals), the highest optical frequency at Γ, without any longitudinal shift, typically 4% and at worst 14% (14), and the zone's boundary wasn't tested."}, "notes": ["The force constants are from frozen waves at 10 distinct wavevectors, on a superlattice that is at least 12 Å across.", "The electrons are smeared by 0.15 eV, which weakens any anomaly that comes from the Fermi surface.", "The sums over the modes are given whether or not the crystal survives to each temperature, and leave out anharmonicity, thermal expansion and the electrons' part.", "The k-points can move a metal's low modes far: in our tests a denser mesh raised one by half in one metal, and made a large imaginary one real in another.", "An instability that the Fermi surface causes between the calculated wavevectors could be missed, as could a weak one to a uniform strain.", "The Debye temperature is that of a Debye spectrum with the same mean frequency, and can lie far from the usual one, which rests on the sound waves.", "The dispersion's lines are in the reciprocal axes of the conventional cell, and run from Γ up to the wave that doubles the primitive cell. A point with * is interpolated, which is least sure for the lowest branches, and can make a real mode imaginary.", "Wavevectors q are in the reciprocal axes of the conventional cell.", "The values leave out spin–orbit coupling."], "structure": {"cell": {"a": 4.504, "c": 10.152}, "sites": [["Sr", "2a", 0, 0, 0], ["Pt", "2a", 0, 0, 0.3534], ["Ge", "2a", 0, 0, 0.5973], ["Ge", "4b", 0, 0.5, 0.244]], "relaxed_in": "r²SCAN", "starting_structure": "a calculated one from the Materials Project"}, "values": {"has_imaginary_modes": false, "highest_frequency_cm-1": 242, "optical_frequencies_at_gamma_cm-1": [93, 93, 114, 114, 114, 150, 154, 154, 180, 209, 209, 223], "frequencies_at_zone_boundary_cm-1": {"q = (0, 0, 1)": [56, 56, 83, 83, 100, 100, 105, 116, 146, 156, 156, 161, 208, 209, 209], "q = (1/2, 0, 1/2)": [64, 65, 85, 92, 101, 104, 110, 134, 139, 148, 169, 179, 205, 209, 215], "q = (1/2, 1/2, 0)": [83, 83, 87, 89, 96, 100, 107, 140, 148, 150, 176, 177, 183, 205, 242]}, "dispersion_cm-1": {"(ζ, 0, 0)": {"ζ = 0": [0, 0, 0, 93, 93, 113, 113, 114, 150, 154, 154, 180, 209, 209, 223], "ζ = 1/4*": [40, 43, 69, 90, 100, 101, 113, 122, 142, 150, 169, 181, 209, 211, 218], "ζ = 1/2": [66, 70, 86, 90, 96, 105, 111, 135, 140, 148, 172, 177, 207, 209, 215], "ζ = 3/4*": [62, 65, 87, 90, 95, 103, 108, 123, 146, 153, 165, 165, 205, 209, 212], "ζ = 1": [56, 56, 83, 83, 100, 100, 105, 116, 146, 156, 156, 161, 208, 209, 209]}, "(ζ, ζ, 0)": {"ζ = 0": [0, 0, 0, 93, 93, 113, 113, 114, 150, 154, 154, 180, 209, 209, 223], "ζ = 1/8*": [28, 30, 52, 91, 99, 106, 112, 120, 143, 152, 165, 180, 206, 213, 220], "ζ = 1/4": [50, 59, 87, 88, 97, 107, 109, 125, 139, 151, 176, 178, 198, 214, 224], "ζ = 3/8*": [70, 77, 88, 94, 97, 104, 105, 138, 141, 152, 176, 181, 186, 208, 236], "ζ = 1/2": [83, 83, 87, 89, 96, 100, 107, 140, 148, 150, 176, 177, 183, 205, 242]}, "(0, 0, ζ)": {"ζ = 0": [0, 0, 0, 93, 93, 113, 113, 114, 150, 154, 154, 180, 209, 209, 223], "ζ = 1/4*": [19, 19, 35, 93, 93, 111, 111, 115, 150, 154, 154, 179, 209, 209, 221], "ζ = 1/2": [36, 36, 67, 91, 91, 104, 104, 116, 150, 156, 156, 174, 209, 209, 217], "ζ = 3/4*": [50, 50, 87, 87, 93, 100, 100, 117, 148, 156, 156, 166, 209, 209, 211], "ζ = 1": [56, 56, 83, 83, 100, 100, 105, 116, 146, 156, 156, 161, 208, 209, 209]}}, "density_of_states": {"bin_width_cm-1": 20, "percent_of_modes": [0, 1, 4, 9, 19, 15, 6, 13, 13, 3, 13, 4, 0]}, "mean_frequency_cm-1": 134, "mean_frequency_by_element_cm-1": {"Sr": 109, "Pt": 106, "Ge": 152}, "debye_temperature_of_the_mean_frequency_K": 257, "widest_gap_cm-1": 0, "zero_point_energy_meV_per_atom": 24.9, "vibrational_free_energy_meV_per_atom": {"50 K": 24, "100 K": 19, "200 K": -4, "298 K": -39, "600 K": -188, "1000 K": -447}, "vibrational_entropy_J_per_K_mol_atoms": {"50 K": 4.7, "100 K": 14.5, "200 K": 29.0, "298 K": 38.4, "600 K": 55.5, "1000 K": 68.1}, "isochoric_heat_capacity_J_per_K_mol_atoms": {"50 K": 9.6, "100 K": 18.3, "200 K": 22.9, "298 K": 24.0, "600 K": 24.7, "1000 K": 24.9}, "isochoric_specific_heat_at_298_K_J_per_g_K": 0.24, "mean_on_site_force_constant_N_per_m": {"Sr": 65, "Pt": 156, "Ge": 109}, "rms_displacement_along_one_axis_at_298_K_Å": {"Sr": 0.096, "Pt": 0.078, "Ge": 0.089}, "rms_displacement_along_one_axis_at_0_K_Å": {"Sr": 0.044, "Pt": 0.032, "Ge": 0.043}, "rms_displacement_by_axis_at_298_K_Å": {"Sr": {"c": 0.093, "perpendicular to c": 0.097}, "Pt": {"c": 0.077, "perpendicular to c": 0.079}, "Ge": {"c": 0.084, "perpendicular to c": 0.092}}}, "measured": ["Measured: Debye temperature 271 K (polycrystal, calorimetric, low-temperature heat capacity)."], "ground_state": {"method": "r²SCAN", "program": "dft", "energy_above_hull_meV_per_atom": 0, "magnetic_order": "none"}, "notes_on_the_results": {"notes": ["The zone's boundary is listed only where a wave doubles the cell. The softest mode there has 57% of its kinetic energy on Pt and 43% on Ge, and moves the atoms mostly perpendicular to c.", "The spectrum has no gap wider than 6 cm⁻¹."]}, "run_times": {"this_property": ["r²SCAN single point (5 atoms, 1,024 k-points): 21 s on 4 vCPUs (AMD EPYC).", "r²SCAN single point, 58 runs: from 17 s (5 atoms, 1,024 k-points) to 1.8 min (20 atoms, 256 k-points) on 16 vCPUs (AMD EPYC), summing to 55 min.", "phonopy, phonon spectrum and thermal properties from given force constants (5 atoms): 2 s on 4 vCPUs (AMD EPYC).", "phonopy, phonon density of states from given force constants (5 atoms): 1 s on 4 vCPUs (AMD EPYC).", "phonopy, phonon dispersion from given force constants (5 atoms): 2 s on 4 vCPUs (AMD EPYC).", "Together these used 15 vCPU-hours."]}}